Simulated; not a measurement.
{"formula": "Ga2AsP", "space_group": "I-42d", "property": "point defect", "of": {"defect": "Mg on Ga's site"}, "method": {"name": "HSE06 supercell at one k-point, with the atoms held where r²SCAN left them after a search in PBEsol, and corrected for its size", "program": "VASP 6.6.1, with our DFT code for the band gap and the permittivities, and pydefect 0.10.1 for the correction"}, "notes": ["Charges from +1 to −1 were calculated, in a supercell of 48 atoms whose images lie 10.4 Å apart. There, at one mean-value k-point, away from Γ, VASP relaxed eight defect structures with PBEsol, and then, with r²SCAN, the best at each charge that the defect held. A relaxation stops, often at its first step in the second functional, once it is predicted to gain under 4 meV more in the first or 8 meV in the second, and that gain is counted. One that runs out of steps may have up to 50 meV left. The size correction (after Kumagai and Oba) uses a static permittivity of 12.3 to 12.4 by axis.", "Only the nearest neighbours are listed, so longer bonds may be left out.", "A shallow level's depth isn't the hybrid's own, since the model takes its mass and permittivity from the study in r²SCAN.", "The remaining notes are on the crystal's structure and ground state.", "The gap in r²SCAN is typically 20 to 30% too narrow, by our tests."], "caution": "Some of these results are doubtful; see the notes after them.", "structure": {"cell": {"a": 5.558, "c": 11.104}, "sites": [["Ga", "8d", 0.2621, 0.25, 0.125], ["As", "4a", 0, 0, 0], ["P", "4b", 0, 0, 0.5]], "relaxed_in": "r²SCAN", "starting_structure": "a calculated one from the Alexandria database"}, "values": {"host_band_gap_eV": 2.05, "stable_charges": [0, -1], "transition_levels": [{"charges": "0/-1", "above_valence_band_eV": 0.04, "below_conduction_band_eV": 2.02, "kind": "shallow acceptor"}]}, "ground_state": {"method": "r²SCAN", "program": "our DFT code", "energy_above_hull_meV_per_atom": 3, "magnetic_order": "none"}, "notes_on_the_results": {"notes": ["VASP then ran HSE06 on two of the defect's structures and on the perfect cell, with the atoms held. Those are the states that were stable in r²SCAN or might become so, and the hybrid hasn't tested any other charge. The valence-band top is the perfect cell's highest level, moved by r²SCAN's step from its k-point to the true top, and the gap of 2.1 eV is HSE06's by our DFT code.", "As the Fermi level rises through the gap, the defect's charge goes from 0 to −1. (0/−1) is shallow: no deeper state of its hole was found, and a hydrogen-like model with a calculated band mass of 0.4 free-electron masses binds it by roughly 0.036 eV. No positive state was found to be stable in the gap.", "Counting from the valence-band top, the study from r²SCAN's energies, in the same gap, has (0/−1) shallow, about 0.036 eV from the valence-band top by a hydrogen-like model.", "At a charge of −1, it has 2 P at 2.45 Å and 2 As at 2.53 Å, where Ga had 2 P at 2.37 Å and 2 As at 2.45 Å.", "In HSE06 some of the charge is in a band at a charge of 0, so that state is left out.", "These further numbers aren't settled. A state at a charge of 0 isn't counted, since some of the charge is in a band. If it is counted, then by HSE06's own states, at 0 and −1, (0/−1) lies 0.18 eV above the valence-band top. The energy of so spread a hole depends on the cell. At its one k-point, the perfect crystal's highest filled level lies 0.19 eV below the valence-band top, and the hole gains up to 0.13 eV by exchange with itself.", "The remaining notes are on the crystal's structure and ground state.", "An estimate puts this formula's other structure higher. It rests on a stored DFT result in our DFT code's r²SCAN+rVV10, shifted by a fit to the scale of our DFT code's r²SCAN. Only the shift depends on a structure that a learned potential relaxed."], "on_the_method": {"known_error": "Only two deep acceptors' levels were checked, which were 0.06 and 0.13 eV deeper than measured."}}, "run_times": {"this_property": ["Our DFT code, r²SCAN single point (8 atoms, 75 k-points): 8 s on 4 vCPUs (Intel Xeon).", "Our DFT code, HSE06 single point with band energies (8 atoms, 75 k-points, bands at 3 k-points): 26 s on 16 vCPUs (AMD EPYC).", "Our DFT code, r²SCAN single point with band energies (8 atoms, 147 k-points, bands at 4 k-points): 10 s on 4 vCPUs (Intel Xeon).", "Our DFT code, r²SCAN DFPT Γ-point phonons, permittivity and Born charges with their ground state (8 atoms, 5×5×5 k-mesh, 8×8×8 k-mesh for the density and further k-points of its own for the field's response): 42 s on 16 vCPUs (AMD EPYC).", "pydefect, finite-size charge corrections, 8 runs: 2 to 5 s each on 4 vCPUs (Intel Xeon), summing to 24 s.", "Its runs, timed or not, include those on the perfect crystal, and the semilocal search for the defect's structures."]}}